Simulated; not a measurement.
{"formula": "Ba2Sr2Ga3", "space_group": "C2/m", "property": "orbital make-up of the electronic states", "method": {"name": "r²SCAN, with Löwdin's projections of the states", "program": "our DFT code", "known_error": "In our tests on 61 crystals, our DFT code and VASP agreed within 0.05 eV on a centre and 1 point on a share nine times in ten, but another choice of orbitals often changes a share by 10 to 60% of itself, and typically moves a centre by 0.1 eV, or by 0.3 for an early metal's d and 0.7 for a metal's p."}, "notes": ["Our DFT code projects the states on free atoms' orbitals, made orthogonal by Löwdin's method, and our own script averages over energy, so counts and shares are approximate.", "A shell's centre is the mean energy of the middle 80% of its filled states, over all its element's atoms, and its marks are the means around their 10% and 90% points. Its count includes its share of the bonds, so a formally empty shell has one too.", "Energies are from the Fermi level, and states are counted down to −17 eV. A shell may have gaps between its marks, so its centre is a mean and needn't be a level. Weight in a distant band can pull a mark far out, and the centre too.", "Densities of states are of both spins, and are converged to about 5%, except beside narrow peaks and in dips. Those at the Fermi level are averaged over about 0.1 eV, so beside a steep edge they take in its tail.", "The rest of the states lies in shells that aren't named, such as most elements' outer s, or in no orbital, as between the atoms. Most metals' empty p shells aren't projected on, so their neighbours' counts and shares take in part of that weight.", "The empty d shells of Ba and Sr are projected on for the shares, and not for the counts.", "The d shells of Ba and Sr are wide enough to take in part of the neighbours' states, so their weight at the Fermi level can be too high.", "These states are calculated without spin–orbit coupling, which would split Ba 5p."], "values": {"filled_shells": {"Ba 5p": {"electrons_per_atom": 6.0, "centre_eV": -14.04, "lower_mark_eV": -14.3, "upper_mark_eV": -13.9}, "Ga 4s": {"electrons_per_atom": 1.6, "centre_eV": -5.61, "lower_mark_eV": -6.9, "upper_mark_eV": -3.4}, "Ga 4p": {"electrons_per_atom": 2.8, "centre_eV": -1.07, "lower_mark_eV": -3.9, "upper_mark_eV": -0.2}}, "states_at_the_fermi_level_per_eV_per_atom": 0.59, "mean_states_per_eV_per_atom_in_ranges_from_the_fermi_level": {"−1.5 to 0 eV": 0.83, "−0.3 to 0 eV": 0.73, "0 to 0.3 eV": 0.59, "0 to 1.5 eV": 0.81}, "shares_at_the_fermi_level_percent": {"Ga 4p": 44, "Ba 5d": 28, "Sr 4d": 18, "Ga 4s": 2, "the rest": 8}, "states_at_the_fermi_level_per_eV_per_atom_of_its_element": {"Ba 5d": 0.58, "Sr 4d": 0.37, "Ga 4s": 0.032, "Ga 4p": 0.6}}, "structure": {"cell": {"a": 15.145, "b": 4.168, "c": 9.031, "beta": 117.33}, "sites": [["Ba", "4i", 0.3943, 0, 0.2012], ["Sr", "4i", 0.3366, 0, 0.7126], ["Ga", "2a", 0, 0, 0], ["Ga", "4i", 0.0802, 0, 0.4791]], "relaxed_in": "r²SCAN", "starting_structure": "a calculated one from the Alexandria database"}, "ground_state": {"method": "r²SCAN", "program": "our DFT code", "energy_above_hull_meV_per_atom": 90, "magnetic_order": "none"}, "notes_on_the_results": {"notes": ["Within 1.5 eV of the Fermi level the density of states, per eV and atom and averaged over about 0.1 eV, is highest (1.16) at +1.05 eV. Within 1.5 eV of the Fermi level it is lowest (0.53) at the lower end of that range."]}, "run_times": {"this_property": ["Our DFT code, r²SCAN single point with density of states, 2 runs (7 atoms, 10×10×10 k-mesh, 17×17×17 k-mesh for the density of states): 2.0 to 2.2 min each on 16 vCPUs (AMD EPYC).", "Of these, the runs added for the analysis of the shells (methods run: r²SCAN) used 36 vCPU-minutes.", "Of these, the runs added for the analysis of the Fermi level (methods run: r²SCAN) used 32 vCPU-minutes.", "A calculation may also rest on runs that weren't added for it."]}}